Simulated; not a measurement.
{"formula": "OsS2", "space_group": "Pa-3", "property": "the band gap in the modified Becke–Johnson potential, a semilocal stand-in for a hybrid", "method": {"name": "the mBJ potential, starting from the crystal as relaxed in r²SCAN", "program": "VASP 6.6.1", "run_in": "mBJ", "in_general": "Tran and Blaha's potential (2009) is made for gaps. It is self-consistent on the ground state's structure and magnetic order, without spin–orbit coupling. In our tests against measured gaps, it erred by 0.2 eV without bias for 29 common s–p semiconductors, where r²SCAN was 0.55 too low. mBJ averaged 0.7 too low for wide-gap insulators, 0.4 for empty d shells and 1.3 for copper(I). Open d shells can be far off. VASP gives the potential and its levels, and our own scripts find the band edges.", "caveats": ["The authors of mBJ fitted its two parameters to the measured band gaps of 23 solids, and this crystal may have been among them."]}, "values": {"band_gap_in_mBJ_in_eV": 0.38, "excess_of_the_least_direct_gap_over_the_band_gap_in_mBJ_in_eV": 0.22}, "structure": {"cell": {"a": 5.638}, "sites": [["Os", "4a", 0, 0, 0], ["S", "8c", 0.385, 0.385, 0.385]], "relaxed_in": "r²SCAN", "starting_structure": "a measured one from the Crystallography Open Database"}, "notes_on_the_results": {"notes": ["Band gap in mBJ, by VASP, on the structure that r²SCAN gave: 0.38 eV, indirect, from a point near k = (0.45, 0, 0) to Γ. The least direct gap is 0.60 eV, at Γ. Here k is in the reciprocal axes of the conventional cell.", "The potential's strength c, which follows from the cell's mean of |∇ρ|/ρ, is 1.24. Becke and Johnson's own potential has c = 1.", "Band gap in r²SCAN itself, by our DFT code in the ground state: 0.15 eV, indirect, from a point near k = (0.45, 0, 0) to Γ."]}, "run_times": {"this_calculation": ["VASP, mBJ ground state and band-edge search (12 atoms, 5×5×5 k-mesh): 2.0 min on 16 vCPUs (AMD EPYC)."]}}